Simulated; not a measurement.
{"material": "amorphous In₅₆W₁₇Al₁₅Si₁₂ oxide", "family": "amorphous oxide semiconductors", "design": {"base": "In", "second": "Al", "second_percent": 15, "third": "Si", "third_percent": 12, "fourth": "W", "fourth_percent": 17}, "nominal_atomic_percent": {"Al": 5.33, "In": 19.89, "O": 64.48, "Si": 4.26, "W": 6.04}, "method": "One cell of this glass, which learned potentials quenched from the melt and DFT then relaxed. One cell's values scatter about the glass's. Springs kept the hot anions from pairing. So fast a quench leaves more disorder than a real glass has, and the composition may really crystallise or unmix. VASP then calculated the cells in r²SCAN+rVV10 at one k-point, without spin. A cell counts as relaxed if no force is over 0.15 eV/Å. A learned potential proposes how the ions follow a strain or a field, and directions in which it slides are pinned. That can leave one cell's modulus a fifth too high. The moduli are Voigt's averages, an upper bound. Neighbours are counted within 1.32 times the cation's usual distance to its three nearest anions, and their means are over the cations. The mean bond length averages each kind of bond's median. The formation energy is from the elements' crystals and molecules, whose runs had their own cutoff and k-meshes, with no correction. The electrons' responses are plain r²SCAN's. The spectrum is of independent electrons on a finer mesh, with the empty bands raised by HSE06's shift. Tauc's line is fitted where α is 30,000 to 200,000 per cm, and no gap is given where it ends well below the cells' lowest transitions. The index is at 633 nm, from ε∞ in a finite field, with that spectrum's dispersion.", "check_against_measurements": {"summary": "Against measurements on dense films and bulk glasses of oxides and oxynitrides, this method's mean error, and its root-mean-square error in a change, were: density 1% low and 5% (45 cases); Young's modulus 18% low and 21% (29 cases); index 1% high and 3% (34 cases); dielectric constant κ 3% low and 37% (76 cases); Tauc gap 13% low and 23% (31 cases, and 1 with no value). Over amorphous materials of all sorts, they were 1% high and 2% for 50 bond lengths, and 1% high and 13% for 53 coordination numbers. No formation energy or thermal conductivity was compared.", "properties": {"density": {"bar": "met", "least_change_taken_as_resolved": "12%"}, "Young's modulus": {"bar": "missed, with an error in a change of 21% (23% among films), against a bar of 11% and 64% for predicting no change", "least_change_taken_as_resolved": "26%"}, "refractive index": {"bar": "missed, with an error in a change of 4.1% among films, against a bar of 3.5% and 19% for predicting no change", "least_change_taken_as_resolved": "7%"}, "dielectric constant κ": {"bar": "missed, with an error in a change of 37% (45% among films), against a bar of 15% and 90% for predicting no change", "least_change_taken_as_resolved": "57%"}, "mean bond length": {"bar": "missed, with an error in a change of 2.7% among films, against a bar of 2% and 22% for predicting no change", "least_change_taken_as_resolved": "4%"}, "mean coordination number": {"bar": "missed, with an error in a change of 13% (15% among films), against a bar of 10% and 69% for predicting no change", "least_change_taken_as_resolved": "17%"}}}, "atoms_in_the_cell": {"Al": 5, "In": 21, "O": 67, "Si": 5, "W": 6}, "density_g_per_cm3": 5.445, "youngs_modulus_gpa": 86.544, "mean_coordination": 4.784, "mean_bond_length_angstrom": 1.964, "formation_energy_ev_per_atom": -2.215, "static_dielectric_constant": 9.243, "refractive_index": 1.857, "tauc_gap_ev": 3.544, "bulk_modulus_gpa": 76.841, "shear_modulus_gpa": 32.974, "electronic_dielectric_constant": 3.325, "hse06_gap_between_levels_at_gamma_ev": 3.526, "failures": [], "structure_from_the_learned_potential": {"cubic_cell_side_angstrom": 11.415, "positions_angstrom": {"Al": [[2.185, 0.702, 4.897], [9.989, 5.39, 5.087], [10.093, 8.145, 6.366], [0.698, 2.187, 0.138], [1.089, 4.984, 7.716]], "In": [[1.487, 6.758, 4.587], [1.493, 10.579, 10.675], [5.652, 4.789, 0.579], [4.35, 3.017, 7.952], [11.136, 8.226, 9.16], [7.198, 3.76, 5.945], [4.333, 10.467, 6.873], [0.999, 9.6, 2.977], [9.015, 10.792, 9.808], [1.274, 7.456, 0.68], [2.672, 4.555, 10.21], [10.541, 4.932, 10.463], [7.128, 8.974, 7.643], [2.996, 3.605, 2.201], [7.213, 9.558, 4.488], [7.63, 7.57, 10.889], [3.367, 0.464, 1.762], [1.448, 1.469, 8.144], [5.215, 1.685, 4.571], [4.894, 0.369, 9.793], [8.673, 5.694, 8.168]], "O": [[6.014, 5.459, 5.07], [0.856, 3.873, 11.038], [6.947, 0.416, 4.497], [1.627, 9.476, 1.003], [5.61, 2.284, 9.397], [8.717, 10.842, 0.471], [10.938, 10.105, 9.998], [4.5, 4.977, 8.872], [7.368, 3.906, 8.256], [4.247, 7.588, 8.894], [9.195, 6.046, 3.656], [1.345, 8.925, 4.917], [8.005, 10.115, 2.689], [1.535, 4.948, 6.003], [3.453, 1.015, 8.148], [7.205, 5.552, 1.721], [10.902, 1.469, 7.617], [3.847, 3.878, 0.32], [10.938, 6.827, 5.496], [4.233, 2.082, 2.83], [1.864, 6.387, 8.438], [2.137, 3.575, 8.334], [6.998, 3.362, 11.359], [10.69, 10.611, 2.435], [8.69, 5.123, 6.182], [2.78, 6.596, 10.849], [9.641, 7.519, 7.943], [10.039, 4.814, 1.194], [3.856, 0.393, 5.36], [10.57, 1.496, 0.846], [6.106, 7.819, 3.505], [7.058, 2.909, 3.947], [5.161, 10.72, 2.33], [3.586, 6.933, 4.646], [10.139, 11.265, 5.296], [5.287, 2.994, 6.167], [4.618, 5.351, 2.487], [6.627, 6.799, 8.139], [5.86, 6.359, 10.624], [9.339, 3.21, 10.039], [6.248, 0.056, 11.34], [6.495, 8.843, 0.713], [7.977, 9.039, 9.543], [8.527, 8.682, 5.836], [5.609, 10.406, 8.461], [2.704, 9.257, 7.148], [1.83, 8.721, 9.655], [1.81, 4.62, 3.538], [10.884, 4.948, 8.333], [3.406, 11.312, 11.177], [8.442, 2.006, 6.24], [11.287, 6.9, 10.753], [7.547, 1.053, 1.961], [5.871, 9.333, 6.007], [1.349, 11.3, 6.231], [0.004, 9.135, 7.1], [2.07, 11.334, 3.337], [8.641, 5.88, 10.24], [1.881, 2.008, 1.394], [9.081, 7.564, 1.16], [0.939, 7.45, 2.694], [8.781, 10.807, 7.649], [9.371, 1.417, 3.419], [10.932, 3.982, 4.723], [1.005, 1.149, 10.164], [1.72, 2.385, 5.076], [7.934, 1.093, 9.504]], "Si": [[1.37, 9.665, 6.381], [2.716, 7.406, 9.369], [7.741, 1.5, 3.546], [5.349, 6.376, 9.055], [1.113, 3.848, 4.818]], "W": [[5.121, 6.409, 3.908], [9.569, 0.7, 6.677], [8.917, 5.972, 1.908], [7.612, 2.83, 9.757], [6.648, 10.493, 1.353], [9.553, 0.382, 1.821]]}}, "structure_relaxed_by_dft": {"cubic_cell_side_angstrom": 11.402, "positions_angstrom": {"Al": [[2.184, 0.696, 4.921], [9.985, 5.385, 5.09], [10.085, 8.149, 6.355], [0.678, 2.177, 0.126], [1.085, 5.004, 7.702]], "In": [[1.495, 6.749, 4.603], [1.479, 10.581, 10.665], [5.642, 4.781, 0.578], [4.344, 3.021, 7.94], [11.117, 8.192, 9.16], [7.184, 3.76, 5.942], [4.345, 10.426, 6.855], [1.008, 9.575, 2.992], [9.001, 10.773, 9.8], [1.327, 7.465, 0.675], [2.663, 4.545, 10.193], [10.526, 4.931, 10.471], [7.148, 8.959, 7.623], [2.966, 3.593, 2.168], [7.183, 9.539, 4.464], [7.617, 7.567, 10.889], [3.338, 0.44, 1.761], [1.442, 1.49, 8.123], [5.193, 1.687, 4.557], [4.888, 0.362, 9.767], [8.663, 5.694, 8.161]], "O": [[6.017, 5.444, 5.05], [0.855, 3.87, 11.039], [6.924, 0.402, 4.489], [1.648, 9.49, 1.017], [5.626, 2.277, 9.361], [8.688, 10.816, 0.467], [10.921, 10.075, 9.997], [4.488, 4.974, 8.846], [7.353, 3.921, 8.248], [4.26, 7.591, 8.872], [9.207, 6.053, 3.661], [1.344, 8.915, 4.938], [7.994, 10.109, 2.675], [1.542, 4.957, 5.995], [3.448, 1.034, 8.151], [7.182, 5.547, 1.737], [10.868, 1.491, 7.635], [3.842, 3.863, 0.302], [10.936, 6.819, 5.51], [4.193, 2.077, 2.828], [1.855, 6.426, 8.384], [2.116, 3.591, 8.317], [6.981, 3.347, 11.35], [10.676, 10.555, 2.429], [8.677, 5.122, 6.172], [2.787, 6.581, 10.804], [9.596, 7.537, 7.929], [10.015, 4.789, 1.21], [3.858, 0.378, 5.362], [10.557, 1.459, 0.839], [6.091, 7.82, 3.469], [7.053, 2.907, 3.933], [5.144, 10.723, 2.316], [3.588, 6.936, 4.671], [10.169, 11.29, 5.31], [5.277, 2.986, 6.157], [4.584, 5.37, 2.475], [6.631, 6.785, 8.116], [5.857, 6.349, 10.607], [9.325, 3.222, 10.033], [6.25, 0.088, 11.309], [6.474, 8.846, 0.703], [7.946, 9.035, 9.544], [8.534, 8.687, 5.788], [5.634, 10.406, 8.431], [2.71, 9.23, 7.179], [1.836, 8.728, 9.665], [1.813, 4.586, 3.537], [10.869, 4.976, 8.329], [3.395, 11.309, 11.15], [8.395, 1.99, 6.231], [11.314, 6.88, 10.753], [7.536, 1.046, 1.95], [5.859, 9.27, 5.99], [1.367, 11.285, 6.271], [0.008, 9.116, 7.118], [2.051, 11.321, 3.36], [8.638, 5.89, 10.237], [1.865, 1.982, 1.377], [9.085, 7.563, 1.159], [1.013, 7.429, 2.696], [8.772, 10.754, 7.63], [9.358, 1.383, 3.419], [10.923, 3.969, 4.74], [0.983, 1.15, 10.133], [1.724, 2.377, 5.142], [7.969, 1.101, 9.421]], "Si": [[1.378, 9.648, 6.407], [2.722, 7.421, 9.331], [7.723, 1.489, 3.543], [5.35, 6.369, 9.033], [1.12, 3.836, 4.828]], "W": [[5.11, 6.408, 3.901], [9.544, 0.704, 6.693], [8.905, 5.968, 1.913], [7.594, 2.825, 9.736], [6.638, 10.503, 1.337], [9.537, 0.351, 1.826]]}}, "run_times": ["melt and quench on the learned potential PET-MAD-S 1.6 (with VASP's single points, to correct its pressure), 6 runs (96 to 104 atoms): 2,040 to 3,646 s each on 16 vCPUs (AMD EPYC, Intel Xeon).", "r²SCAN+rVV10 relaxation in VASP, 6 runs (96 to 104 atoms): 958 to 2,897 s each on 16 vCPUs (AMD EPYC, Intel Xeon).", "r²SCAN response to a field in VASP, 4 runs (96 to 104 atoms): 1,370 to 3,861 s each on 16 vCPUs (AMD EPYC, Intel Xeon).", "r²SCAN+rVV10 force constants in VASP, 4 runs (96 to 104 atoms): 902 to 1,121 s each on 16 vCPUs (AMD EPYC, Intel Xeon).", "r²SCAN+rVV10 elastic constants in VASP, 5 runs (96 to 104 atoms): 1,174 to 1,864 s each on 16 vCPUs (AMD EPYC, Intel Xeon).", "HSE06 levels in VASP, 4 runs (96 to 104 atoms): 277 to 359 s each on 16 vCPUs (AMD EPYC, Intel Xeon).", "r²SCAN optical spectrum in VASP, 4 runs (96 to 104 atoms): 1,375 to 3,732 s each on 16 vCPUs (AMD EPYC).", "r²SCAN+rVV10 elastic constants in VASP, with no result: 1,409 s on 16 vCPUs (AMD EPYC)."]}